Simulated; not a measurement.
{"formula": "Sr3Pd2Au3", "space_group": "Cmcm", "property": "relaxed structure and formation energy", "method": {"name": "r²SCAN", "program": "dft", "known_error": "On alloys and other crystals with few anions or none in our tests, it missed measured formation enthalpies by 0.05 eV per atom and volumes by 1.5% on average. Its competing phases and elements may have used any of our builds. Put on one zero, their energies agreed within 0.13 meV per atom in nine of ten, but about one magnetic run in fifty ended in another state."}, "notes": ["A learned potential took the relaxation's first steps, and DFT finished it. No distortion of lower symmetry was looked for, except any that an order of spins or orbitals brings, so the crystal may be unstable against one.", "The values with spin–orbit coupling rest on a further run, with no atom moved. All the others leave it out.", "The hull is built from a list of measured and predicted phases of these elements, in the same method. Most of those were relaxed by a learned potential and then loosely by DFT, which in a few left the potential's cell as it was.", "In our tests the cohesive energies of 22 transition metals missed by 0.4 eV per atom on average, and a compound carries its elements' errors in proportion.", "The states at the Fermi level are averaged over about 0.1 eV.", "A label such as Sr1 counts that element's sites, in the structure's order.", "The formation energy is relative to fcc Sr (ferromagnetic in r²SCAN, unlike the real metal; the moments lower that metal by about 8 meV per Sr atom), fcc Pd (ferromagnetic in r²SCAN, unlike the real metal; the moments lower that metal by about 10 meV per Pd atom) and fcc Au.", "Our list of phases has no other structure of this formula, so none was compared."], "values": {"formation_energy_eV_per_atom": -0.726, "energy_above_hull_meV_per_atom": 26, "cohesive_energy_eV_per_atom": 3.71, "band_gap_eV": 0.0, "states_at_fermi_level_per_eV_per_atom": 0.33, "unenhanced_sommerfeld_coefficient_mJ_per_K2_per_mol_of_atoms": 0.77, "density_g_per_cm3": 8.55, "volume_Å3_per_atom": 25.91, "magnetic_order": "none", "formation_energy_with_spin_orbit_eV_per_atom": -0.721, "band_gap_with_spin_orbit_eV": 0.0, "states_at_fermi_level_with_spin_orbit_per_eV_per_atom": 0.35, "dimensions_of_bonding": 3, "is_polar": false, "nearest_neighbours_Å": {"Pd–Au": 2.68, "Sr–Au": 3.18, "Sr–Pd": 3.21}, "neighbours": {"Sr1": "5 Au (1 at 3.18, 2 at 3.21 and 2 at 3.34 Å) and 4 Pd at 3.22 Å", "Sr2": "4 Pd (2 at 3.21, 1 at 3.43 and 1 at 3.48 Å) and 7 Au at 3.26 to 3.50 Å", "Pd": "3 Au (2 at 2.68 and 1 at 2.70 Å) and 6 Sr at 3.21 to 3.48 Å", "Au1": "2 Pd at 2.70 Å (106° apart) and 7 Sr (1 at 3.18, 2 at 3.34 and 4 at 3.50 Å)", "Au2": "2 Pd at 2.68 Å, 1 Au at 2.73 Å and 6 Sr at 3.21 to 3.33 Å"}, "shortest_distances_of_other_pairs_Å": {"Sr–Sr": 3.98}, "lowest_mixture_of_other_formulas": [{"formula": "Sr3Au4", "space_group": "Immm", "share_of_atoms": 0.438, "formation_energy_eV_per_atom": -0.812, "structure_is_by_analogy": true}, {"formula": "SrPd2", "space_group": "Fd-3m", "share_of_atoms": 0.375, "formation_energy_eV_per_atom": -0.661, "structure_is_from": "the Materials Project"}, {"formula": "SrAu2", "space_group": "Imma", "share_of_atoms": 0.188, "formation_energy_eV_per_atom": -0.793, "structure_is_from": "the Materials Project"}], "energy_above_that_mixture_meV_per_atom": 26}, "structure": {"cell": {"a": 4.492, "b": 11.298, "c": 16.335}, "sites": [["Sr", "4c", 0, 0.1084, 0.25], ["Sr", "8f", 0, 0.3814, 0.0902], ["Pd", "8f", 0, 0.3178, 0.618], ["Au", "4c", 0, 0.8269, 0.25], ["Au", "8f", 0, 0.0926, 0.0535]], "relaxed_in": "r²SCAN", "before_relaxation": {"source": "a calculated one from the Alexandria database", "space_group": "Cmcm", "cell": {"a": 4.52, "b": 11.402, "c": 16.507}, "sites": [["Sr", "4c", 0, 0.1117, 0.25], ["Sr", "8f", 0, 0.3824, 0.09], ["Pd", "8f", 0, 0.3155, 0.6187], ["Au", "4c", 0, 0.8313, 0.25], ["Au", "8f", 0, 0.0927, 0.0537]]}}, "notes_on_the_results": {"notes": ["The relaxed crystal is itself among the listed phases, one from Alexandria.", "No lower state came from starting with parallel spins."]}, "run_times": {"relaxation_and_ground_state": ["The learned potential PET-MAD, first guess at the structure, which DFT may not use (16 atoms): 23 s on 4 vCPUs (AMD EPYC).", "r²SCAN single point, 5 runs (16 atoms): from 23 s (96 k-points, light settings) to 70 s (96 k-points, spin-polarised, light settings) on 4 vCPUs (Intel Xeon), summing to 3.7 min.", "r²SCAN relaxation (16 atoms, 120 k-points, 4 steps): 41 s on 4 vCPUs (Intel Xeon 6975P-C).", "r²SCAN single point with band energies (16 atoms, 120 k-points, bands at 130 k-points): 1.7 min on 4 vCPUs (Intel Xeon Platinum 8375C).", "r²SCAN single point with density of states (16 atoms, 54 k-points, 432-point k-mesh for the density of states): 75 s on 4 vCPUs (Intel Xeon 6975P-C).", "r²SCAN+SOC single point with density of states (16 atoms, 54 k-points, 432-point k-mesh for the density of states): 5 s on one H100 GPU.", "Together these used 31 vCPU-minutes and 5 s of an H100."]}}